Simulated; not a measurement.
{"formula": "Ba3Ca3Ag4", "space_group": "Amm2", "property": "electric field gradients and quadrupole couplings", "method": {"name": "r²SCAN", "program": "dft", "known_error": "In our tests on 74 crystals, 83 quadrupole couplings of various elements lay typically 10% from the measured ones, and within 25% four times in five, though small ones can be far off."}, "notes": ["The gradients are for atoms at rest. Vzz is the tensor's principal value of largest size. A coupling is the size of eQVzz/h, for the isotope's tabulated quadrupole moment Q (Stone, IAEA, INDC(NDS)-0833, 2021). A site's number counts its element's sites in the structure's order."], "caution": "Some of these results are doubtful; see the notes after them.", "values": {"sites": {"Ba1": {"Vzz_1e21_V_per_m2": 4.9, "asymmetry": 0.51, "Vzz_axis": "along b", "isotope": "137Ba", "quadrupole_coupling_size_MHz": 28.0, "highest_NQR_line_MHz": 14.6}, "Ba2": {"Vzz_1e21_V_per_m2": -3.81, "asymmetry": 0.95, "Vzz_axis": "along a", "isotope": "137Ba", "quadrupole_coupling_size_MHz": 21.7, "highest_NQR_line_MHz": 12.4}, "Ca1": {"Vzz_1e21_V_per_m2": -0.62, "asymmetry": 0.01, "isotope": "43Ca", "quadrupole_coupling_size_MHz": 0.613, "highest_NQR_line_MHz": 0.131}, "Ca2": {"Vzz_1e21_V_per_m2": -0.69, "asymmetry": 0.6, "isotope": "43Ca", "quadrupole_coupling_size_MHz": 0.685, "highest_NQR_line_MHz": 0.141}, "Ag1": {"Vzz_1e21_V_per_m2": 4.94, "asymmetry": 0.35}, "Ag2": {"Vzz_1e21_V_per_m2": -2.18, "asymmetry": 0.11}, "Ag3": {"Vzz_1e21_V_per_m2": -5.24, "asymmetry": 0.53}}}, "structure": {"cell": {"a": 4.669, "b": 12.155, "c": 12.257}, "sites": [["Ba", "2a", 0, 0, 0], ["Ba", "4d", 0, 0.1689, 0.34], ["Ca", "2a", 0, 0, 0.6667], ["Ca", "4e", 0.5, 0.2416, 0.5924], ["Ag", "2b", 0.5, 0, 0.2129], ["Ag", "2b", 0.5, 0, 0.477], ["Ag", "4e", 0.5, 0.1176, 0.824]], "relaxed_in": "r²SCAN", "starting_structure": "a calculated one from the Alexandria database"}, "ground_state": {"method": "r²SCAN", "program": "dft", "energy_above_hull_meV_per_atom": 26, "magnetic_order": "none"}, "notes_on_the_results": {"notes": ["At Ca1, Ca2, Ag1, Ag2 and Ag3, a coarser mesh of k-points may change the gradient by up to a quarter, or by 0.04 × 10²¹ V/m² where it is small.", "Where the asymmetry is near 1, Vzz's sign and axis say little."]}, "run_times": {"this_property": ["r²SCAN single point with electric field gradients, 2 runs (10 atoms): 24 s (576 k-points) and 47 s (1,200 k-points) on 16 vCPUs (AMD EPYC)."]}}